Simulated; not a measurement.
{"formula": "Ca2MnPd3As4", "space_group": "P-4m2", "property": "altermagnetism and spin splitting", "method": {"name": "r²SCAN", "program": "dft", "known_error": "Its classing of a given order agreed with a second analysis for all 137 antiferromagnets in our tests, so it is as sure as the calculated order and structure."}, "notes": ["In the calculated order, spins are opposed in half of the Mn–Mn pairs at 4.20 Å and in all at 5.94 Å. The real crystal's pattern can be another.", "The remaining notes are on the crystal's structure and ground state.", "A non-collinear magnetic order, of which none was calculated, may be lower.", "r²SCAN can give a metal moments that are too large, or that the real one lacks, and can choose the wrong order."], "caution": "The crystal's structure or ground state is in some doubt; see the notes after the results.", "structure": {"cell": {"a": 4.202, "c": 10.833}, "sites": [["Ca", "2g", 0, 0.5, 0.2513], ["Mn", "1a", 0, 0, 0], ["Pd", "1b", 0.5, 0.5, 0], ["Pd", "2g", 0, 0.5, 0.6331], ["As", "1c", 0.5, 0.5, 0.5], ["As", "1d", 0, 0, 0.5], ["As", "2g", 0, 0.5, 0.8613]], "relaxed_in": "r²SCAN", "starting_structure": "a calculated one from the Alexandria database"}, "values": {"is_altermagnet": false, "largest_spin_moment_within_a_sphere_μB": 3.92}, "ground_state": {"method": "r²SCAN", "program": "dft", "energy_above_hull_meV_per_atom": 51, "magnetic_order": "antiferromagnetic"}, "notes_on_the_results": {"notes": ["It isn't an altermagnet, since a translation takes one spin's atoms to the other's, which makes the two spins' bands the same at every k-point. None of the orders that were searched is one.", "The remaining notes are on the crystal's structure and ground state.", "In its magnetic order, a distortion strains the crystal by up to 0.6% and shifts atoms by up to 0.03 Å, which is averaged out in the structure that is given."]}}